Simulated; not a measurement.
{"formula": "GeSb4S7", "space_group": "P2_1/m", "property": "self-trapping of a carrier as a small polaron", "of": {"carrier": "electron"}, "method": {"name": "r²SCAN+rVV10 supercell at one k-point, searched from several distortions in PBEsol, with the carrier's self-interaction avoided by taking its energy from an orbital of the distorted, neutral cell and its forces from a run with a twentieth of it", "program": "VASP 6.6.1, with our DFT code for the permittivities", "known_error": "In 34 cases in oxides and halides, of which only three were free holes, it agreed with measurement on whether a carrier traps itself."}, "notes": ["A starting distortion around a single atom was calculated for Sb, and for no other element. A lower state may have been missed, since the starting structures covered three of the four sites of Sb.", "Only a few of the crystal's bonds and sites were distorted, so a trap elsewhere isn't ruled out.", "The values leave out spin–orbit coupling.", "The remaining notes are on the crystal's structure and ground state.", "The gap in r²SCAN+rVV10 is typically 20 to 30% too narrow, by our tests."], "caution": "The crystal's structure or ground state is in some doubt; see the notes after the results.", "values": {"trapping_energy_eV": 0.0}, "structure": {"cell": {"a": 11.343, "b": 3.814, "c": 13.97, "beta": 104.97}, "sites": [["Ge", "2e", 0.1377, 0.25, 0.2924], ["Sb", "2e", 0.4245, 0.25, 0.8759], ["Sb", "2e", 0.555, 0.25, 0.613], ["Sb", "2e", 0.8378, 0.25, 0.0272], ["Sb", "2e", 0.8479, 0.25, 0.4515], ["S", "2e", 0.0099, 0.25, 0.6088], ["S", "2e", 0.026, 0.25, 0.8923], ["S", "2e", 0.261, 0.25, 0.4617], ["S", "2e", 0.3926, 0.25, 0.0434], ["S", "2e", 0.5409, 0.25, 0.3172], ["S", "2e", 0.7386, 0.25, 0.7524], ["S", "2e", 0.7467, 0.25, 0.1744]], "relaxed_in": "r²SCAN+rVV10", "starting_structure": "a guess, made by putting other elements into another crystal's structure, and relaxing or resizing it with learned potentials"}, "ground_state": {"method": "r²SCAN+rVV10", "program": "our DFT code", "energy_above_hull_meV_per_atom": 25, "magnetic_order": "none"}, "notes_on_the_results": {"notes": ["The supercell has 72 atoms, and its images lie 11.3 Å apart. In that cell, at one mean-value k-point, away from Γ, VASP relaxed five starting distortions with PBEsol, in which none bound the electron, and then the likeliest of them with r²SCAN+rVV10. In r²SCAN+rVV10, at that k-point, the undistorted cell's lowest empty orbital is 58% on Sb and 37% on S, counting only what lies within spheres about the atoms, which would miss much of it if it is s-like.", "No self-trapped electron was found. From the likeliest starting structure it spread too far to count as localised in both functionals, even when the forces that it exerts on the atoms were artificially increased. So the trapping energy is given as 0. A large polaron, wider than the cell, isn't ruled out.", "The remaining notes are on the crystal's structure and ground state.", "Learned potentials relaxed some other structures of this formula and put them higher, and DFT didn't calculate them, so one may still be lower."]}, "run_times": {"this_property": ["Our DFT code, r²SCAN single point (24 atoms, 18 k-points): 16 s on 4 vCPUs (AMD EPYC).", "Our DFT code, r²SCAN single point (24 atoms, 72 k-points): 10 s on 16 vCPUs (AMD EPYC).", "Our DFT code, r²SCAN single point with band energies, 2 runs (24 atoms, 18 k-points): 15 s (bands at 51 k-points) and 15 s (bands at 26 k-points) on 16 vCPUs (AMD EPYC).", "Our DFT code, r²SCAN DFPT Γ-point phonons, permittivity and Born charges with their ground state (24 atoms, 42 k-points, further k-points of its own for the field's response): 3.6 min on 16 vCPUs (AMD EPYC).", "Our DFT code, r²SCAN DFPT Γ-point phonons with their ground state (24 atoms, 160 k-points): 11 min on 16 vCPUs (AMD EPYC).", "pydefect, finite-size charge corrections: 3 s on 4 vCPUs (Intel Xeon)."]}}